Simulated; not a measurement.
{"formula": "YHgTl", "space_group": "P-3m1", "property": "optical response and colour of a metal", "method": {"name": "r²SCAN", "program": "dft", "known_error": "In our tests on 21 metals, its reflectance near 633 nm missed the measured one by 4 percentage points in the median, but by 19 to 28 in copper, TiN and AuAl₂, and in an earlier test by 38 in VN."}, "notes": ["The spectrum is that of independent particles, without local fields or spin–orbit coupling. The free electrons' damping isn't calculated, but taken as 0.1 eV. The transitions between bands are smeared by 0.1 eV, and their lifetimes, which would smooth peaks and dips, are left out.", "A reflectance is a flat surface's at normal incidence, and the colour is that of its mirror reflection in daylight. They and ε are means over polarisations. The film is free-standing and has that mean ε, and the sunlight is AM1.5G. The sphere is far smaller than the wavelength, and a value for a range is a mean over photon energy. The dip is the lowest clear local minimum from 390 to 750 nm, and its place is only rough.", "The lowest plasmon is taken as the first energy at which ε₁ rises through zero with an ε₂ under 2, or under 5 if that zero is sharp. The strongest peak of energy loss can lie far higher. Over 8 eV ε₁ often grazes zero, so the plasmon can be many eV wide, and another zero could have counted. Its energy hasn't been tested against measurement."], "values": {"unscreened_plasma_energy_of_free_electrons_eV": 2.03, "least_unscreened_plasma_energy_over_polarisations_eV": 1.8, "polarisation_of_plasmon_and_onset": "across c", "lowest_plasmon_eV": 11.43, "interband_onset_eV": null, "reflectance_percent": {"450 nm": 57, "550 nm": 58, "633 nm": 58, "650 nm": 59}, "permittivity_at_633_nm": {"ε1": 1.1, "ε2": 29}, "dip_in_reflectance": {"wavelength_nm": 410, "reflectance_percent": 54}, "interband_ε2": {"0.5 eV": 25, "0.75 eV": 19, "1 eV": 24, "1.25 eV": 41, "1.5 eV": 43, "2 eV": 28, "3 eV": 17, "5 eV": 5.5}, "colour_CIELAB": {"L*": 81, "a*": 0, "b*": 1, "C*": 1}, "sunlight_absorbed_by_an_opaque_piece_percent": 42, "daylight_through_a_10_nm_film_percent": 17, "width_of_hyperbolic_range_eV": 0.0, "absorption_of_a_small_sphere_in_water_um2_per_um3": {"400 to 700 nm": 12, "700 to 1350 nm": 2.7}, "mean_interband_ε2_from_800_to_2500_nm": 30}, "structure": {"cell": {"a": 4.831, "c": 7.65}, "sites": [["Y", "2c", 0, 0, 0.2321], ["Hg", "2d", "1/3", "2/3", 0.0265], ["Tl", "2d", "1/3", "2/3", 0.433]], "relaxed_in": "r²SCAN", "starting_structure": "a calculated one, made by putting other elements into a structure from the Materials Project or the Crystallography Open Database and relaxing it with the learned potential PET-OMat"}, "ground_state": {"method": "r²SCAN", "program": "dft", "energy_above_hull_meV_per_atom": 14, "magnetic_order": "none"}, "notes_on_the_results": {"notes": ["The free electrons' plasma energy is 2.03 eV (2.1 across c and 1.8 along c). The plasmon is given for light polarised across c, where the crystal conducts best. That polarisation's ε₁ first rises through zero at 0.29 eV, but with an ε₂ of 29 that is too damped to count as a plasmon. The lowest zero that is sharp, or has little loss, is the plasmon at 11.43 eV.", "Up to 8 eV, the mean ε₂ of the transitions between bands has a local peak of 43 at 1.4 eV. For light polarised across c, the ε₂ of the transitions between bands is already over 1 at 0.3 eV, the lowest energy that is looked at, so no onset is given. A clear window, in which it stays under 1 just above the plasmon, is looked for only where the plasmon lies under 5 eV.", "At 633 nm, by axis, ε is 2.4 + 26i across c and −1.6 + 35i along c. Depending on the polarisation, it reflects 56% across c and 63% along c, a contrast of 7 points.", "The absorption of a small sphere of it in water has no strong, clear peak between 0.5 and 5 eV, but rises to 80 μm² per μm³ by 5 eV. The sphere's plasmon needs ε₁ near −3.5 and a small ε₂.", "From 1.92 eV to 2.52 eV, ε₁ is negative for one polarisation and positive for another. But to count as hyperbolic it has to be larger in size than ε₂ in both, and no such range is 0.05 eV wide. Within that stretch it comes nearest at 2.12 eV, where ε is 3.1 + 25i across c and −5.3 + 30i along c."]}, "run_times": {"this_property": ["r²SCAN single point with independent-particle optics (6 atoms, 450 k-points, 99 bands, k·p interpolation between the k-points): 28 s on 4 vCPUs (AMD EPYC)."]}}